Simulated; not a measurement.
{"formula": "YSc2Rh", "space_group": "Cmcm", "property": "plasma frequency and Fermi velocity", "method": {"name": "r²SCAN", "program": "The DFT code and BoltzTraP2 26.3.1", "known_error": "In our tests on 28 metals, its plasma frequencies missed the measured ones by 13% in the median and were mostly too high, most of all in the magnets Fe and FeSn, at 1.7 and 2.6 times the measured."}, "notes": ["BoltzTraP2 interpolated the bands from 551 irreducible k-points. The sums over the Fermi surface are at 300 K, without spin–orbit coupling. The plasma frequency is Drude's, unscreened. All electrons are taken to have one mean free path λ, which isn't calculated. Correlations that make electrons heavier are left out.", "These are the figures of the magnetic order that is given, and can change much with that order."], "caution": "The crystal's structure or ground state is in some doubt; see the notes after the results.", "structure": {"cell": {"a": 3.729, "b": 11.666, "c": 8.528}, "sites": [["Y", "4c", 0, 0.0632, 0.25], ["Sc", "8f", 0, 0.3543, 0.0644], ["Rh", "4c", 0, 0.7585, 0.25]], "relaxed_in": "r²SCAN", "starting_structure": "a calculated one from the Alexandria database"}, "values": {"plasma_frequency_eV": 2.14, "rms_fermi_velocity_1e5_m_per_s": 1.96, "resistivity_times_mean_free_path_1e-16_ohm_m2": 23.3, "lowest_plasma_frequency_eV": 1.65, "highest_plasma_frequency_eV": 2.38, "resistivity_times_mean_free_path_along_best_axis_1e-16_ohm_m2": 19.2, "resistivity_times_mean_free_path_along_worst_axis_1e-16_ohm_m2": 37.5, "spin_polarisation_of_current_percent": 13}, "ground_state": {"method": "r²SCAN", "program": "dft", "energy_above_hull_meV_per_atom": 37, "magnetic_order": "ferromagnetic", "kind_of_order_is_decided_in_this_method": false}, "notes_on_the_results": {"notes": ["The plasma frequency is 2.38 eV along c, 2.31 along a and 1.65 along b, with a root mean square of 2.14.", "The resistivity times λ is 19.2 × 10⁻¹⁶ Ω m² along c, 20.0 along a and 37.5 along b, with a harmonic mean of 23.3.", "The mean plasma frequency is 1.60 eV for the majority spin and 1.41 eV for the minority spin, which add in squares. In these sums the two spins have 0.51 and 0.55 states per eV and atom, with root-mean-square velocities of 2.11 and 1.80 × 10⁵ m/s. With one relaxation time, the current's spin polarisation is 13%, in favour of the majority spin.", "The remaining notes are on the crystal's structure and ground state.", "Another structure of this formula, one from Alexandria in space group Pnma, lies 14 meV per atom below the crystal.", "DFT often gives a metal weak moments that the real one lacks, so this one's may not be real."]}, "run_times": {"this_property": ["r²SCAN single point with band energies, 5 runs (8 atoms, 540 k-points, spin-polarised): from 18 s (bands at 88 k-points) to 30 s (bands at 320 k-points) on 16 vCPUs (AMD EPYC), summing to 2.2 min.", "BoltzTraP2, band interpolation and Boltzmann transport, 3 runs (8 atoms, 17 bands): from 4 s (88 irreducible k-points) to 6 s (551 irreducible k-points) on 4 vCPUs (AMD EPYC), summing to 14 s.", "Together these used 36 vCPU-minutes."]}}